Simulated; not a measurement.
{"series": "added X (7.2 per nm², or 1/2 for each (1×1) cell of the unreconstructed face), on Mo(110), with half a layer of O in threefold hollows (2×1)", "what_changes": "the halogen X", "about": "These values are gathered from the members' own records, and the series may have further members that aren't given here. A pair of members is compared in the methods that have both. The methods disagree on it if two put it in opposite orders, each by more than any stated margin, and it's otherwise too close to tell if one is within that margin. Signs are counted likewise. A percentage is null where the mean size is within the margin. Agreement between methods doesn't show that they're right.", "quantities": [{"quantity": "the mean energy of 1/2 X₂(g) → X(surface), in eV", "methods_and_checks": ["r²SCAN+rVV10, on the lowest structures that a search on learned potentials and DFT's relaxations found. A mean or a change counts from the starting surface. RPBE and rev-vdW-DF2 are single points on the r²SCAN+rVV10 structures and lattice, and of those only rev-vdW-DF2 has dispersion. The cell keeps the untreated lattice, so a modified layer can be strained. Energies have no zero-point, thermal or spin–orbit terms, and none is a barrier. Against measurements, r²SCAN+rVV10 overbound atoms on metals by a mean 12% of their bonds (28% for halogens), where RPBE erred by 5%, and its shifts of levels were off by 38%. Both missed our marks."], "members": [{"member": "F", "note": "Back bonds broken in the cell: 8. Added atoms that lie beneath a neighbour: 0. The starting surface's adsorbed O counts among its own atoms, so an O's hop to another site also breaks back bonds. New bonds among the surface's own atoms: 8 Mo–O.", "r²SCAN+rVV10": -4.09, "RPBE": -3.29, "rev-vdW-DF2": -3.75}, {"member": "Cl", "note": "Back bonds broken in the cell: 8. Added atoms that lie beneath a neighbour: 0. The starting surface's adsorbed O counts among its own atoms, so an O's hop to another site also breaks back bonds. New bonds among the surface's own atoms: 8 Mo–O.", "r²SCAN+rVV10": -2.23, "RPBE": -1.33, "rev-vdW-DF2": -2.0}], "agreement": {"margin": 0.03, "all methods": {"on_each_member's_sign": {"agree": 2, "disagree": 0}, "on_each_pair's_order": {"agree": 1, "disagree": 0}}, "RPBE against r²SCAN+rVV10": {"on_each_member's_sign": {"agree": 2, "disagree": 0}, "on_each_pair's_order": {"agree": 1, "disagree": 0}, "mean_difference": 0.85, "mean_absolute_difference_as_percent_of_the_mean_size": 26.9, "mean_absolute_difference_in_changes_between_members_as_percent_of_their_mean_size": 5.4}, "rev-vdW-DF2 against r²SCAN+rVV10": {"on_each_member's_sign": {"agree": 2, "disagree": 0}, "on_each_pair's_order": {"agree": 1, "disagree": 0}, "mean_difference": 0.285, "mean_absolute_difference_as_percent_of_the_mean_size": 9.0, "mean_absolute_difference_in_changes_between_members_as_percent_of_their_mean_size": 5.9}}}, {"quantity": "the change of the work function, in eV", "methods_and_checks": ["r²SCAN+rVV10, on the lowest structures that a search on learned potentials and DFT's relaxations found. A mean or a change counts from the starting surface. RPBE and rev-vdW-DF2 are single points on the r²SCAN+rVV10 structures and lattice, and of those only rev-vdW-DF2 has dispersion. The cell keeps the untreated lattice, so a modified layer can be strained. Energies have no zero-point, thermal or spin–orbit terms, and none is a barrier. Against measurements, r²SCAN+rVV10 overbound atoms on metals by a mean 12% of their bonds (28% for halogens), where RPBE erred by 5%, and its shifts of levels were off by 38%. Both missed our marks. A rebuilt layer's shift of levels depends on the structure that its search ended in, which all the methods share. In 76 such layers a second search moved it by a mean 22% (0.24 eV) in r²SCAN+rVV10, and by up to 2 eV, with a change of sign. It moved 78 plain overlayers' shifts by a mean 4%, and seven of those by 0.05 to 0.5 eV."], "members": [{"member": "F", "r²SCAN+rVV10": 0.74, "RPBE": 0.66, "rev-vdW-DF2": 0.64}, {"member": "Cl", "r²SCAN+rVV10": -0.06, "RPBE": -0.08, "rev-vdW-DF2": -0.17}], "agreement": {"margin": 0.03, "all methods": {"on_each_member's_sign": {"agree": 2, "disagree": 0}, "on_each_pair's_order": {"agree": 1, "disagree": 0}}, "RPBE against r²SCAN+rVV10": {"on_each_member's_sign": {"agree": 2, "disagree": 0}, "on_each_pair's_order": {"agree": 1, "disagree": 0}, "mean_difference": -0.05, "mean_absolute_difference_as_percent_of_the_mean_size": 12.5, "mean_absolute_difference_in_changes_between_members_as_percent_of_their_mean_size": 7.5}, "rev-vdW-DF2 against r²SCAN+rVV10": {"on_each_member's_sign": {"agree": 2, "disagree": 0}, "on_each_pair's_order": {"agree": 1, "disagree": 0}, "mean_difference": -0.105, "mean_absolute_difference_as_percent_of_the_mean_size": 26.2, "mean_absolute_difference_in_changes_between_members_as_percent_of_their_mean_size": 1.3}}}, {"quantity": "the energy to take off Mo(g), in eV", "methods_and_checks": ["r²SCAN+rVV10. Each value is one local removal from the lowest structure that a search found, with ligands from within 5 Å. What stays behind was only relaxed, so a value is an upper bound, and can jump by several eV between members with the atom that was within reach and how well its hole heals. All the methods share those structures, so their agreement doesn't make such a jump a trend in etching. None has been checked against a measurement. RPBE and rev-vdW-DF2 are single points on the r²SCAN+rVV10 structures and lattice, and of those only rev-vdW-DF2 has dispersion. The cell keeps the untreated lattice, so a modified layer can be strained. Energies have no zero-point, thermal or spin–orbit terms, and none is a barrier."], "members": [{"member": "F", "note": "Bonds cut: 6 Mo–Mo, 1 Mo–O and 2 Mo–F.", "r²SCAN+rVV10": 7.29, "RPBE": 6.39, "rev-vdW-DF2": 7.85}, {"member": "Cl", "note": "Bonds cut: 6 Mo–Mo, 1 Mo–O and 2 Mo–Cl.", "r²SCAN+rVV10": 6.34, "RPBE": 5.92, "rev-vdW-DF2": 7.12}], "agreement": {"margin": 0.03, "all methods": {"on_each_member's_sign": {"agree": 2, "disagree": 0}, "on_each_pair's_order": {"agree": 1, "disagree": 0}}, "RPBE against r²SCAN+rVV10": {"on_each_member's_sign": {"agree": 2, "disagree": 0}, "on_each_pair's_order": {"agree": 1, "disagree": 0}, "mean_difference": -0.66, "mean_absolute_difference_as_percent_of_the_mean_size": 9.7, "mean_absolute_difference_in_changes_between_members_as_percent_of_their_mean_size": 50.5}, "rev-vdW-DF2 against r²SCAN+rVV10": {"on_each_member's_sign": {"agree": 2, "disagree": 0}, "on_each_pair's_order": {"agree": 1, "disagree": 0}, "mean_difference": 0.67, "mean_absolute_difference_as_percent_of_the_mean_size": 9.8, "mean_absolute_difference_in_changes_between_members_as_percent_of_their_mean_size": 23.2}}}, {"quantity": "the energy to take off MoO₂X₂(g), in eV", "methods_and_checks": ["r²SCAN+rVV10. Each value is one local removal from the lowest structure that a search found, with ligands from within 5 Å. What stays behind was only relaxed, so a value is an upper bound, and can jump by several eV between members with the atom that was within reach and how well its hole heals. All the methods share those structures, so their agreement doesn't make such a jump a trend in etching. None has been checked against a measurement. RPBE and rev-vdW-DF2 are single points on the r²SCAN+rVV10 structures and lattice, and of those only rev-vdW-DF2 has dispersion. The cell keeps the untreated lattice, so a modified layer can be strained. Energies have no zero-point, thermal or spin–orbit terms, and none is a barrier."], "members": [{"member": "F", "note": "Bonds cut: 6 Mo–Mo, 4 Mo–O and 5 Mo–F. It had 3 of its 4 ligands, and took 1 from other atoms. With the rest in its lowest known form it would be 6.52 eV in r²SCAN+rVV10.", "r²SCAN+rVV10": 7.0, "RPBE": 3.15, "rev-vdW-DF2": 5.77}, {"member": "Cl", "note": "Bonds cut: 4 Mo–O, 5 Mo–Cl and 6 Mo–Mo. It had 3 of its 4 ligands, and took 1 from other atoms.", "r²SCAN+rVV10": 3.97, "RPBE": 0.06, "rev-vdW-DF2": 3.29}], "agreement": {"margin": 0.03, "all methods": {"on_each_member's_sign": {"agree": 2, "disagree": 0}, "on_each_pair's_order": {"agree": 1, "disagree": 0}}, "RPBE against r²SCAN+rVV10": {"on_each_member's_sign": {"agree": 2, "disagree": 0}, "on_each_pair's_order": {"agree": 1, "disagree": 0}, "mean_difference": -3.88, "mean_absolute_difference_as_percent_of_the_mean_size": 70.7, "mean_absolute_difference_in_changes_between_members_as_percent_of_their_mean_size": 2.0}, "rev-vdW-DF2 against r²SCAN+rVV10": {"on_each_member's_sign": {"agree": 2, "disagree": 0}, "on_each_pair's_order": {"agree": 1, "disagree": 0}, "mean_difference": -0.955, "mean_absolute_difference_as_percent_of_the_mean_size": 17.4, "mean_absolute_difference_in_changes_between_members_as_percent_of_their_mean_size": 18.2}}}, {"quantity": "the energy to take off MoOX₄(g), in eV", "methods_and_checks": ["r²SCAN+rVV10. Each value is one local removal from the lowest structure that a search found, with ligands from within 5 Å. What stays behind was only relaxed, so a value is an upper bound, and can jump by several eV between members with the atom that was within reach and how well its hole heals. All the methods share those structures, so their agreement doesn't make such a jump a trend in etching. None has been checked against a measurement. RPBE and rev-vdW-DF2 are single points on the r²SCAN+rVV10 structures and lattice, and of those only rev-vdW-DF2 has dispersion. The cell keeps the untreated lattice, so a modified layer can be strained. Energies have no zero-point, thermal or spin–orbit terms, and none is a barrier."], "members": [{"member": "F", "note": "Bonds cut: 6 Mo–Mo, 2 Mo–O and 10 Mo–F. It had 3 of its 5 ligands, and took 2 from other atoms. With the rest in its lowest known form it would be 6.60 eV in r²SCAN+rVV10.", "r²SCAN+rVV10": 6.84, "RPBE": 3.11, "rev-vdW-DF2": 5.61}, {"member": "Cl", "note": "Bonds cut: 11 Mo–Cl, 6 Mo–Mo and 3 Mo–O. It had 2 of its 5 ligands, and took 3 from other atoms.", "r²SCAN+rVV10": 6.37, "RPBE": 1.99, "rev-vdW-DF2": 5.51}], "agreement": {"margin": 0.03, "all methods": {"on_each_member's_sign": {"agree": 2, "disagree": 0}, "on_each_pair's_order": {"agree": 1, "disagree": 0}}, "RPBE against r²SCAN+rVV10": {"on_each_member's_sign": {"agree": 2, "disagree": 0}, "on_each_pair's_order": {"agree": 1, "disagree": 0}, "mean_difference": -4.05, "mean_absolute_difference_as_percent_of_the_mean_size": 61.4, "mean_absolute_difference_in_changes_between_members_as_percent_of_their_mean_size": 138.3}, "rev-vdW-DF2 against r²SCAN+rVV10": {"on_each_member's_sign": {"agree": 2, "disagree": 0}, "on_each_pair's_order": {"agree": 1, "disagree": 0}, "mean_difference": -1.04, "mean_absolute_difference_as_percent_of_the_mean_size": 15.8, "mean_absolute_difference_in_changes_between_members_as_percent_of_their_mean_size": 78.7}}}]}